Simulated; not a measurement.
{"series": "Displacing an atom X, bonded to 4 A, in crystals AX of the wurtzite structure, with the kick's direction fixed (about 3° off the line of one of its bonds, towards that neighbour, 3° from pointing at a bonded neighbour)", "what_changes": "the crystal", "about": "These values are gathered from the members' own records, and the series may have further members that aren't given here. A pair of members is compared in the methods that have both. The methods disagree on it if two put it in opposite orders, each by more than any stated margin, and it's otherwise too close to tell if one is within that margin. Signs are counted likewise. A percentage is null where the mean size is within the margin. Agreement between methods doesn't show that they're right.", "quantities": [{"quantity": "the threshold displacement energy for any lasting damage, in eV", "methods_and_checks": ["Molecular dynamics in r²SCAN, in VASP, from rest, in cells of about 140 to 200 atoms. The damage may be among any of the crystal's elements, and not only the struck one. In tetrahedral semiconductors this method passed its check against measurements. It sets r²SCAN's least threshold for a vacancy and an interstitial, over 10 to 16 directions, against one study's least threshold for each atom, as measured by irradiation with electrons: Si in Si, 10.4 against 12.9 eV (−19%, Loferski and Rappaport, Phys. Rev. 111, 432 (1958)); Ge in Ge, 9.52 against 14.5 eV (−34%, Loferski and Rappaport, Phys. Rev. 111, 432 (1958)); C in diamond, 31.1 against 35 eV (−11%, Phys. Rev. B 14, 3690 (1976)); C in SiC (3C), 18 against 21 eV (−14%, Limoge, C. R. Physique 9, 370 (2008)); As in GaAs, 10.4 against 10 eV (+4%, Barry et al., IEEE Trans. Nucl. Sci. 37, 1726 (1990)); P in InP, 10.4 against 8 eV (+30%, Massarani and Bourgoin, Phys. Rev. B 34, 2470 (1986)); Ga in GaN, 23.7 against 19 eV (+25%, IEEE Trans. Nucl. Sci. (2002)). The median error is 19%, against a pass mark of 25%. Of the 13 pairs whose measured values differ by a factor of 1.5 or more, 11 are in the right order, against a mark of 80%, and the error in their log ratios is 32% of those ratios' size, against a mark of 50%. Our rule for an empty site was changed after InP's first results had been seen. That is 7 of the 14 atoms that were planned, and the rest were left out for their cost and their little use in chips. Indium in InP wasn't among them, as its two measurements disagree (3 to 4 eV, and 6.7), but our 10.4 eV is at least 55% over both, and with 6.7 the pairs' order would just miss its mark. Our damage may be among any element and has to last only a picosecond or less, whereas a measurement is put down to one element, and sees only defects that last far longer."], "members": [{"member": "N in AlN", "note": "The site that is emptied is one of Al.", "r²SCAN": 37.4}, {"member": "N in GaN", "r²SCAN": 28.4}]}, {"quantity": "the threshold displacement energy for a vacancy and an interstitial, in eV", "methods_and_checks": ["Molecular dynamics in r²SCAN, in VASP, from rest, in cells of about 140 to 200 atoms. The damage may be among any of the crystal's elements, and not only the struck one. In tetrahedral semiconductors this method passed its check against measurements. It sets r²SCAN's least threshold for a vacancy and an interstitial, over 10 to 16 directions, against one study's least threshold for each atom, as measured by irradiation with electrons: Si in Si, 10.4 against 12.9 eV (−19%, Loferski and Rappaport, Phys. Rev. 111, 432 (1958)); Ge in Ge, 9.52 against 14.5 eV (−34%, Loferski and Rappaport, Phys. Rev. 111, 432 (1958)); C in diamond, 31.1 against 35 eV (−11%, Phys. Rev. B 14, 3690 (1976)); C in SiC (3C), 18 against 21 eV (−14%, Limoge, C. R. Physique 9, 370 (2008)); As in GaAs, 10.4 against 10 eV (+4%, Barry et al., IEEE Trans. Nucl. Sci. 37, 1726 (1990)); P in InP, 10.4 against 8 eV (+30%, Massarani and Bourgoin, Phys. Rev. B 34, 2470 (1986)); Ga in GaN, 23.7 against 19 eV (+25%, IEEE Trans. Nucl. Sci. (2002)). The median error is 19%, against a pass mark of 25%. Of the 13 pairs whose measured values differ by a factor of 1.5 or more, 11 are in the right order, against a mark of 80%, and the error in their log ratios is 32% of those ratios' size, against a mark of 50%. Our rule for an empty site was changed after InP's first results had been seen. That is 7 of the 14 atoms that were planned, and the rest were left out for their cost and their little use in chips. Indium in InP wasn't among them, as its two measurements disagree (3 to 4 eV, and 6.7), but our 10.4 eV is at least 55% over both, and with 6.7 the pairs' order would just miss its mark. Our damage may be among any element and has to last only a picosecond or less, whereas a measurement is put down to one element, and sees only defects that last far longer."], "members": [{"member": "N in AlN", "note": "The site that is emptied is one of Al.", "r²SCAN": 37.4}, {"member": "N in GaN", "r²SCAN": 28.4}]}, {"quantity": "the energy stored in the relaxed damage that the weakest damaging kick leaves, in eV", "methods_and_checks": ["Single points in VASP, without spin, on the damage that r²SCAN's molecular dynamics left, relaxed in r²SCAN. The members' damage may be of different kinds. These energies haven't been checked against measurements."], "members": [{"member": "N in AlN", "note": "The site that is emptied is one of Al.", "r²SCAN": 11.66, "PBEsol": 11.11, "RPBE": 11.39, "HSE06": 11.56}, {"member": "N in GaN", "r²SCAN": 8.17, "PBEsol": 7.39, "RPBE": 7.72, "HSE06": 8.01}], "agreement": {"margin": 0.2, "all methods": {"on_each_member's_sign": {"agree": 2, "disagree": 0}, "on_each_pair's_order": {"agree": 1, "disagree": 0}}, "PBEsol against r²SCAN": {"on_each_member's_sign": {"agree": 2, "disagree": 0}, "on_each_pair's_order": {"agree": 1, "disagree": 0}, "mean_difference": -0.665, "mean_absolute_difference_as_percent_of_the_mean_size": 6.7, "mean_absolute_difference_in_changes_between_members_as_percent_of_their_mean_size": 6.6}, "RPBE against r²SCAN": {"on_each_member's_sign": {"agree": 2, "disagree": 0}, "on_each_pair's_order": {"agree": 1, "disagree": 0}, "mean_difference": -0.36, "mean_absolute_difference_as_percent_of_the_mean_size": 3.6, "mean_absolute_difference_in_changes_between_members_as_percent_of_their_mean_size": 5.2}, "HSE06 against r²SCAN": {"on_each_member's_sign": {"agree": 2, "disagree": 0}, "on_each_pair's_order": {"agree": 1, "disagree": 0}, "mean_difference": -0.13, "mean_absolute_difference_as_percent_of_the_mean_size": 1.3, "mean_absolute_difference_in_changes_between_members_as_percent_of_their_mean_size": 1.7}}}]}